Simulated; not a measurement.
{"material": "amorphous Si₀.₇Er₀.₃O₁.₈₅ on 4H-SiC", "family": "amorphous insulators on GaN and silicon carbide", "design": {"channel": "4H-SiC", "host": "Si", "guest": "Er", "share": 0.3, "nitrogen": 0}, "what": "one periodic stack of amorphous Si₀.₇Er₀.₃O₁.₈₅ and 4H-SiC(0001), with two interfaces", "formula": "Er10C120H24O75Si144", "method": "Quenched from the melt with the learned potential PET-MAD, and partly relaxed in r²SCAN (our DFT code) with the channel's inner planes held. The barriers use this stack's line-up, HSE06 edges for the channel, and dielectric-dependent PBE0 edges for the vibrating glass. The channel is two mirrored halves, whose backs are capped with hydrogen and face each other across a gap.", "check_against_measurements": {"summary": "Barriers for holes were compared with 18 photoemission values from three groups, mostly of simple oxides on GaN. A change of insulator within one group's values was 0.63 eV off, against 1.03 eV for predicting no change, but among the metal oxides alone it was hardly better than predicting no change. Barriers for electrons failed the same check (1.6 eV off, no better than no change), and oxynitrides, the interface's own dipole and the other properties are unchecked.", "properties": {"barrier for holes": {"bar": "missed, with an error in a change of 0.63 eV, where 0.5 was allowed and predicting no change gives 1.03", "least_change_taken_as_resolved": "0.65 eV"}}, "failed": {"barrier for electrons": "an error in a change of 1.63 eV, against a bar of 0.50 and 1.60 for predicting no change"}}, "known_limit": "Against 12 measured cases on GaN and SiC, ten of this method's conduction edges were within about 0.8 eV, as often high as low. MgO's was about 3 eV too low, and that of an oxide of Al and Ti 1.5 eV too high. So a change in the barrier for electrons between insulators was no better than predicting none. Where our DFT code holds a lanthanide's 4f shell in the core, it uses pslibrary's PAW files with an added f projector. That projector was set by agreement with VASP, so a repeat in VASP isn't wholly independent.", "caveats": ["The learned potential treated Er as Y. DFT has Er with its 4f shell in the core, so the edges leave out any 4f levels.", "By our own rule, a cell is partly crystallised if its cations' strongest Bragg peak is over half a perfect crystal's. Glassy ones have 0.15 to 0.4 of it, and some lie between.", "The hybrid's gaps of these glasses can miss those of real films by about 2 eV either way. Silica's is 9.9 eV against a measured 8.9 (Afanas'ev and Stesmans, 2000), and MgO's barriers on GaN are 2.3 eV for holes and 0.1 for electrons, against a measured 1.2 and 2.8 (Supardan and colleagues, 2019)."], "against_photoemission": "This very pair wasn't compared. In the check's SiO₂ on 4H-SiC, the insulator's conduction edge over the channel's valence edge is 0.13 eV above one group's measured value, and the barrier for holes is 0.88 eV above one group's measured value. This design may miss by another amount.", "quench_ps": 13.8, "partly_crystallised": false, "strongest_bragg_peak_of_the_cations": 0.203, "barriers_ev": {"electrons": 2.626, "holes": 2.131}, "r2scan_gap_at_one_k_point_ev": 1.171, "largest_force_left_ev_angstrom": 0.048, "structure_from_learned_potential": {"lattice_angstrom": [[9.228, 5.328, 0.0], [-9.228, 5.328, 0.0], [0.0, 0.0, 45.937]], "sites_fractional": [["Si", 0.9983, 0.4998, 0.5957], ["Si", 0.1642, 0.8354, 0.5968], ["Si", 0.0016, 0.9971, 0.5974], ["Si", 0.1629, 0.3331, 0.5958], ["Si", 0.3301, 0.6645, 0.596], ["Si", 0.3383, 0.1738, 0.5989], ["Si", 0.498, 0.4971, 0.5968], ["Si", 0.664, 0.8328, 0.5967], ["Si", 0.4985, 0.9998, 0.5956], ["Si", 0.6678, 0.3326, 0.5963], ["Si", 0.8348, 0.6691, 0.5963], ["Si", 0.8258, 0.1605, 0.5977], ["C", 0.1654, 0.6681, 0.5828], ["C", 0.3322, 0.0031, 0.5844], ["C", 0.1673, 0.1671, 0.5845], ["C", 0.3317, 0.4986, 0.5825], ["C", 0.4968, 0.8309, 0.5826], ["C", 0.5007, 0.3336, 0.5826], ["C", 0.6653, 0.6661, 0.5841], ["C", 0.8343, 0.9987, 0.5837], ["C", 0.6655, 0.165, 0.5821], ["C", 0.834, 0.5023, 0.5829], ["C", 0.9992, 0.8335, 0.5819], ["C", 0.9939, 0.3296, 0.5832], ["Si", 0.1664, 0.6672, 0.5417], ["Si", 0.3332, 0.0012, 0.5423], ["Si", 0.167, 0.1667, 0.5424], ["Si", 0.3332, 0.4997, 0.5416], ["Si", 0.4993, 0.8326, 0.5416], ["Si", 0.4997, 0.3329, 0.5419], ["Si", 0.6664, 0.6666, 0.5421], ["Si", 0.8337, 0.9999, 0.5422], ["Si", 0.6667, 0.1664, 0.5416], ["Si", 0.8337, 0.5007, 0.5417], ["Si", 0.9997, 0.8333, 0.5414], ["Si", 0.9982, 0.332, 0.5418], ["C", 0.1667, 0.5, 0.5282], ["C", 0.3333, 0.8333, 0.5282], ["C", 0.1667, 1.0, 0.5282], ["C", 0.3333, 0.3333, 0.5282], ["C", 0.5, 0.6667, 0.5282], ["C", 0.5, 0.1667, 0.5282], ["C", 0.6667, 0.5, 0.5282], ["C", 0.8333, 0.8333, 0.5282], ["C", 0.6667, 1.0, 0.5282], ["C", 0.8333, 0.3333, 0.5282], ["C", 0.0, 0.6667, 0.5282], ["C", 0.0, 0.1667, 0.5282], ["Si", 0.1667, 0.5, 0.4869], ["Si", 0.3333, 0.8333, 0.4869], ["Si", 0.1667, 1.0, 0.4869], ["Si", 0.3333, 0.3333, 0.4869], ["Si", 0.5, 0.6667, 0.4869], ["Si", 0.5, 0.1667, 0.4869], ["Si", 0.6667, 0.5, 0.4869], ["Si", 0.8333, 0.8333, 0.4869], ["Si", 0.6667, 1.0, 0.4869], ["Si", 0.8333, 0.3333, 0.4869], ["Si", 0.0, 0.6667, 0.4869], ["Si", 0.0, 0.1667, 0.4869], ["C", 0.1667, 0.6667, 0.4732], ["C", 0.3333, 0.0, 0.4732], ["C", 0.1667, 0.1667, 0.4732], ["C", 0.3333, 0.5, 0.4732], ["C", 0.5, 0.8333, 0.4732], ["C", 0.5, 0.3333, 0.4732], ["C", 0.6667, 0.6667, 0.4732], ["C", 0.8333, 0.0, 0.4732], ["C", 0.6667, 0.1667, 0.4732], ["C", 0.8333, 0.5, 0.4732], ["C", 0.0, 0.8333, 0.4732], ["C", 0.0, 0.3333, 0.4732], ["Si", 0.1667, 0.6667, 0.4321], ["Si", 0.3333, 0.0, 0.4321], ["Si", 0.1667, 0.1667, 0.4321], ["Si", 0.3333, 0.5, 0.4321], ["Si", 0.5, 0.8333, 0.4321], ["Si", 0.5, 0.3333, 0.4321], ["Si", 0.6667, 0.6667, 0.4321], ["Si", 0.8333, 0.0, 0.4321], ["Si", 0.6667, 0.1667, 0.4321], ["Si", 0.8333, 0.5, 0.4321], ["Si", 0.0, 0.8333, 0.4321], ["Si", 0.0, 0.3333, 0.4321], ["C", 1.0, 0.5, 0.4185], ["C", 0.1667, 0.8333, 0.4185], ["C", 0.0, 0.0, 0.4185], ["C", 0.1667, 0.3333, 0.4185], ["C", 0.3333, 0.6667, 0.4185], ["C", 0.3333, 0.1667, 0.4185], ["C", 0.5, 0.5, 0.4185], ["C", 0.6667, 0.8333, 0.4185], ["C", 0.5, 1.0, 0.4185], ["C", 0.6667, 0.3333, 0.4185], ["C", 0.8333, 0.6667, 0.4185], ["C", 0.8333, 0.1667, 0.4185], ["Si", 1.0, 0.5, 0.3773], ["Si", 0.1667, 0.8333, 0.3773], ["Si", 0.0, 0.0, 0.3773], ["Si", 0.1667, 0.3333, 0.3773], ["Si", 0.3333, 0.6667, 0.3773], ["Si", 0.3333, 0.1667, 0.3773], ["Si", 0.5, 0.5, 0.3773], ["Si", 0.6667, 0.8333, 0.3773], ["Si", 0.5, 1.0, 0.3773], ["Si", 0.6667, 0.3333, 0.3773], ["Si", 0.8333, 0.6667, 0.3773], ["Si", 0.8333, 0.1667, 0.3773], ["C", 0.1667, 0.6667, 0.3636], ["C", 0.3333, 0.0, 0.3636], ["C", 0.1667, 0.1667, 0.3636], ["C", 0.3333, 0.5, 0.3636], ["C", 0.5, 0.8333, 0.3636], ["C", 0.5, 0.3333, 0.3636], ["C", 0.6667, 0.6667, 0.3636], ["C", 0.8333, 0.0, 0.3636], ["C", 0.6667, 0.1667, 0.3636], ["C", 0.8333, 0.5, 0.3636], ["C", 0.0, 0.8333, 0.3636], ["C", 0.0, 0.3333, 0.3636], ["H", 0.1667, 0.6667, 0.3403], ["H", 0.3333, 0.0, 0.3403], ["H", 0.1667, 0.1667, 0.3403], ["H", 0.3333, 0.5, 0.3403], ["H", 0.5, 0.8333, 0.3403], ["H", 0.5, 0.3333, 0.3403], ["H", 0.6667, 0.6667, 0.3403], ["H", 0.8333, 0.0, 0.3403], ["H", 0.6667, 0.1667, 0.3403], ["H", 0.8333, 0.5, 0.3403], ["H", 0.0, 0.8333, 0.3403], ["H", 0.0, 0.3333, 0.3403], ["Si", 0.0015, 0.5041, 0.0017], ["Si", 0.1695, 0.8405, 0.999], ["Si", 0.0035, 0.0069, 0.0011], ["Si", 0.168, 0.3387, 0.001], ["Si", 0.3329, 0.671, 0.9992], ["Si", 0.3329, 0.1721, 0.0001], ["Si", 0.5022, 0.5067, 0.0004], ["Si", 0.6713, 0.842, 0.9975], ["Si", 0.5017, 0.0042, 0.0074], ["Si", 0.6672, 0.3426, 0.9992], ["Si", 0.8326, 0.6704, 0.0001], ["Si", 0.8443, 0.1764, 0.9987], ["C", 0.1684, 0.6735, 0.0133], ["C", 0.3353, 0.0056, 0.0141], ["C", 0.1701, 0.1731, 0.0146], ["C", 0.3357, 0.5057, 0.0134], ["C", 0.5028, 0.8373, 0.0133], ["C", 0.5004, 0.3373, 0.0136], ["C", 0.6681, 0.6745, 0.0135], ["C", 0.834, 0.0062, 0.0132], ["C", 0.6711, 0.1736, 0.0109], ["C", 0.8335, 0.5039, 0.014], ["C", 0.0014, 0.8359, 0.0132], ["C", 0.0021, 0.338, 0.0154], ["Si", 0.1667, 0.6678, 0.0546], ["Si", 0.3328, 0.0005, 0.0557], ["Si", 0.1674, 0.1682, 0.0552], ["Si", 0.3336, 0.5007, 0.0547], ["Si", 0.5006, 0.8331, 0.0552], ["Si", 0.4999, 0.3344, 0.0547], ["Si", 0.6672, 0.6686, 0.0546], ["Si", 0.8334, 0.001, 0.0544], ["Si", 0.6685, 0.1687, 0.0549], ["Si", 0.8331, 0.5009, 0.0549], ["Si", 0.9998, 0.8329, 0.0545], ["Si", 0.0004, 0.3334, 0.0555], ["C", 0.1667, 0.5, 0.0684], ["C", 0.3333, 0.8333, 0.0684], ["C", 0.1667, 1.0, 0.0684], ["C", 0.3333, 0.3333, 0.0684], ["C", 0.5, 0.6667, 0.0684], ["C", 0.5, 0.1667, 0.0684], ["C", 0.6667, 0.5, 0.0684], ["C", 0.8333, 0.8333, 0.0684], ["C", 0.6667, 1.0, 0.0684], ["C", 0.8333, 0.3333, 0.0684], ["C", 0.0, 0.6667, 0.0684], ["C", 0.0, 0.1667, 0.0684], ["Si", 0.1667, 0.5, 0.1096], ["Si", 0.3333, 0.8333, 0.1096], ["Si", 0.1667, 1.0, 0.1096], ["Si", 0.3333, 0.3333, 0.1096], ["Si", 0.5, 0.6667, 0.1096], ["Si", 0.5, 0.1667, 0.1096], ["Si", 0.6667, 0.5, 0.1096], ["Si", 0.8333, 0.8333, 0.1096], ["Si", 0.6667, 1.0, 0.1096], ["Si", 0.8333, 0.3333, 0.1096], ["Si", 0.0, 0.6667, 0.1096], ["Si", 0.0, 0.1667, 0.1096], ["C", 0.1667, 0.6667, 0.1234], ["C", 0.3333, 0.0, 0.1234], ["C", 0.1667, 0.1667, 0.1234], ["C", 0.3333, 0.5, 0.1234], ["C", 0.5, 0.8333, 0.1234], ["C", 0.5, 0.3333, 0.1234], ["C", 0.6667, 0.6667, 0.1234], ["C", 0.8333, 0.0, 0.1234], ["C", 0.6667, 0.1667, 0.1234], ["C", 0.8333, 0.5, 0.1234], ["C", 0.0, 0.8333, 0.1234], ["C", 0.0, 0.3333, 0.1234], ["Si", 0.1667, 0.6667, 0.1644], ["Si", 0.3333, 0.0, 0.1644], ["Si", 0.1667, 0.1667, 0.1644], ["Si", 0.3333, 0.5, 0.1644], ["Si", 0.5, 0.8333, 0.1644], ["Si", 0.5, 0.3333, 0.1644], ["Si", 0.6667, 0.6667, 0.1644], ["Si", 0.8333, 0.0, 0.1644], ["Si", 0.6667, 0.1667, 0.1644], ["Si", 0.8333, 0.5, 0.1644], ["Si", 0.0, 0.8333, 0.1644], ["Si", 0.0, 0.3333, 0.1644], ["C", 1.0, 0.5, 0.178], ["C", 0.1667, 0.8333, 0.178], ["C", 0.0, 0.0, 0.178], ["C", 0.1667, 0.3333, 0.178], ["C", 0.3333, 0.6667, 0.178], ["C", 0.3333, 0.1667, 0.178], ["C", 0.5, 0.5, 0.178], ["C", 0.6667, 0.8333, 0.178], ["C", 0.5, 1.0, 0.178], ["C", 0.6667, 0.3333, 0.178], ["C", 0.8333, 0.6667, 0.178], ["C", 0.8333, 0.1667, 0.178], ["Si", 1.0, 0.5, 0.2192], ["Si", 0.1667, 0.8333, 0.2192], ["Si", 0.0, 0.0, 0.2192], ["Si", 0.1667, 0.3333, 0.2192], ["Si", 0.3333, 0.6667, 0.2192], ["Si", 0.3333, 0.1667, 0.2192], ["Si", 0.5, 0.5, 0.2192], ["Si", 0.6667, 0.8333, 0.2192], ["Si", 0.5, 1.0, 0.2192], ["Si", 0.6667, 0.3333, 0.2192], ["Si", 0.8333, 0.6667, 0.2192], ["Si", 0.8333, 0.1667, 0.2192], ["C", 0.1667, 0.6667, 0.233], ["C", 0.3333, 0.0, 0.233], ["C", 0.1667, 0.1667, 0.233], ["C", 0.3333, 0.5, 0.233], ["C", 0.5, 0.8333, 0.233], ["C", 0.5, 0.3333, 0.233], ["C", 0.6667, 0.6667, 0.233], ["C", 0.8333, 0.0, 0.233], ["C", 0.6667, 0.1667, 0.233], ["C", 0.8333, 0.5, 0.233], ["C", 0.0, 0.8333, 0.233], ["C", 0.0, 0.3333, 0.233], ["H", 0.1667, 0.6667, 0.2563], ["H", 0.3333, 0.0, 0.2563], ["H", 0.1667, 0.1667, 0.2563], ["H", 0.3333, 0.5, 0.2563], ["H", 0.5, 0.8333, 0.2563], ["H", 0.5, 0.3333, 0.2563], ["H", 0.6667, 0.6667, 0.2563], ["H", 0.8333, 0.0, 0.2563], ["H", 0.6667, 0.1667, 0.2563], ["H", 0.8333, 0.5, 0.2563], ["H", 0.0, 0.8333, 0.2563], ["H", 0.0, 0.3333, 0.2563], ["O", 0.341, 0.6827, 0.9648], ["O", 0.1303, 0.9955, 0.9188], ["Si", 0.1615, 0.498, 0.6444], ["O", 0.6161, 0.7335, 0.8971], ["Si", 0.0388, 0.4187, 0.7047], ["O", 0.3201, 0.614, 0.8974], ["O", 0.6649, 0.3649, 0.9637], ["O", 0.2761, 0.7607, 0.7653], ["O", 0.7815, 0.6043, 0.7059], ["O", 0.3686, 0.3, 0.853], ["O", 0.105, 0.2398, 0.8366], ["Si", 0.5461, 0.8391, 0.7053], ["O", 0.6646, 0.9763, 0.838], ["O", 0.4916, 0.9213, 0.8901], ["Si", 0.4192, 0.1795, 0.8498], ["O", 0.0374, 0.2606, 0.7121], ["O", 0.5844, 0.7177, 0.6978], ["Si", 0.272, 0.3478, 0.8324], ["O", 0.492, 0.4857, 0.6321], ["Si", 0.2763, 0.6569, 0.7406], ["O", 0.0132, 0.0173, 0.9671], ["O", 0.0079, 0.6979, 0.6753], ["Er", 0.1502, 0.7621, 0.7996], ["O", 0.1105, 0.5355, 0.7307], ["O", 0.1891, 0.9887, 0.7714], ["O", 0.3504, 0.2, 0.635], ["Si", 0.0006, 0.8191, 0.6496], ["O", 0.3895, 0.3397, 0.7478], ["O", 0.5989, 0.0224, 0.7852], ["Si", 0.6493, 0.9302, 0.8044], ["O", 0.5664, 0.3854, 0.6781], ["Er", 0.4171, 0.1707, 0.7702], ["Si", 0.4427, 0.0413, 0.8905], ["Er", 0.8963, 0.1004, 0.8559], ["O", 0.0152, 0.8055, 0.7331], ["O", 0.0014, 0.4889, 0.9665], ["O", 0.4403, 0.1542, 0.8168], ["Si", 0.8477, 0.7389, 0.8382], ["O", 0.5208, 0.5079, 0.9647], ["Si", 0.2963, 0.3944, 0.7662], ["O", 0.8802, 0.3742, 0.6957], ["Si", 0.248, 0.0164, 0.9426], ["O", 0.3719, 0.7542, 0.713], ["O", 0.8829, 0.0914, 0.9], ["Si", 0.687, 0.7386, 0.7858], ["O", 0.5532, 0.7465, 0.8066], ["O", 0.7798, 0.6893, 0.806], ["O", 0.873, 0.207, 0.963], ["Er", 0.7958, 0.4686, 0.6672], ["O", 0.0143, 0.4971, 0.6318], ["O", 0.123, 0.6853, 0.9063], ["O", 0.1569, 0.4885, 0.6786], ["Si", 0.6626, 0.5073, 0.9504], ["Si", 0.6624, 0.0837, 0.7519], ["Er", 0.4807, 0.7516, 0.857], ["O", 0.3152, 0.3412, 0.6778], ["O", 0.2097, 0.0737, 0.7147], ["Si", 0.9358, 0.7443, 0.7022], ["O", 0.075, 0.489, 0.8657], ["O", 0.1539, 0.3472, 0.9657], ["O", 0.5105, 0.9949, 0.6309], ["Si", 0.6448, 0.9854, 0.6456], ["O", 0.9836, 0.0315, 0.7427], ["O", 0.6556, 0.8481, 0.632], ["Si", 0.4373, 0.3516, 0.6557], ["O", 0.0546, 0.4055, 0.9181], ["Si", 0.0196, 0.3595, 0.9513], ["O", 0.0134, 0.9794, 0.6332], ["Si", 0.1738, 0.5599, 0.8368], ["O", 0.719, 0.6155, 0.8599], ["O", 0.8737, 0.7627, 0.9048], ["O", 0.854, 0.6854, 0.6324], ["O", 0.7794, 0.9205, 0.7872], ["Er", 0.1212, 0.1422, 0.6805], ["O", 0.6704, 0.852, 0.9619], ["O", 0.6505, 0.5128, 0.9158], ["O", 0.3045, 0.5144, 0.84], ["Er", 0.4756, 0.7716, 0.9281], ["O", 0.3045, 0.6393, 0.6316], ["Er", 0.084, 0.8307, 0.8833], ["O", 0.8402, 0.1793, 0.7541], ["O", 0.999, 0.7369, 0.8388], ["O", 0.3411, 0.5527, 0.7528], ["O", 0.8078, 0.6493, 0.9644], ["O", 0.8889, 0.8962, 0.8502], ["Si", 0.7117, 0.6531, 0.8938], ["O", 0.0874, 0.5369, 0.8075], ["O", 0.339, 0.3722, 0.7994], ["O", 0.278, 0.7393, 0.8396], ["Si", 0.9884, 0.1848, 0.7453], ["O", 0.5446, 0.1997, 0.8745], ["O", 0.9589, 0.8837, 0.6808], ["Si", 0.1062, 0.9789, 0.741], ["O", 0.6788, 0.3361, 0.6306], ["O", 0.6078, 0.9632, 0.6794], ["Er", 0.5521, 0.5259, 0.7168], ["O", 0.638, 0.6477, 0.7575], ["O", 0.7967, 0.1298, 0.6337], ["Er", 0.8879, 0.949, 0.929], ["O", 0.1472, 0.8395, 0.6322], ["O", 0.3908, 0.0355, 0.9242], ["O", 0.3228, 0.157, 0.9647], ["O", 0.1918, 0.8726, 0.9641], ["O", 0.584, 0.1733, 0.7444], ["O", 0.1211, 0.2919, 0.7659], ["Si", 0.1452, 0.5517, 0.898], ["O", 0.6265, 0.9414, 0.7333], ["O", 0.1538, 0.3486, 0.6316], ["O", 0.3065, 0.0167, 0.8675]]}, "structure_after_r2scan": {"lattice_angstrom": [[9.228, 5.328, 0.0], [-9.228, 5.328, 0.0], [0.0, 0.0, 45.937]], "sites_fractional": [["Si", 0.9977, 0.4975, 0.5956], ["Si", 0.1636, 0.833, 0.5965], ["Si", 0.001, 0.9952, 0.5972], ["Si", 0.1623, 0.3309, 0.5956], ["Si", 0.3292, 0.662, 0.5959], ["Si", 0.3377, 0.1712, 0.5984], ["Si", 0.4972, 0.4945, 0.5967], ["Si", 0.6633, 0.8303, 0.5964], ["Si", 0.4981, 0.9974, 0.5959], ["Si", 0.6676, 0.3308, 0.5962], ["Si", 0.8338, 0.6666, 0.5959], ["Si", 0.8246, 0.1578, 0.5978], ["C", 0.1648, 0.6662, 0.5828], ["C", 0.3321, 0.0008, 0.5844], ["C", 0.1667, 0.1653, 0.5844], ["C", 0.3314, 0.4967, 0.5825], ["C", 0.496, 0.8288, 0.5826], ["C", 0.5005, 0.3317, 0.5825], ["C", 0.6643, 0.6639, 0.584], ["C", 0.8338, 0.9968, 0.5836], ["C", 0.6645, 0.1629, 0.5823], ["C", 0.8337, 0.5002, 0.5827], ["C", 0.9985, 0.8317, 0.5817], ["C", 0.9931, 0.3273, 0.5832], ["Si", 0.1662, 0.6669, 0.5418], ["Si", 0.3333, 0.0007, 0.5424], ["Si", 0.1669, 0.1664, 0.5424], ["Si", 0.3332, 0.4994, 0.5417], ["Si", 0.499, 0.8321, 0.5417], ["Si", 0.4997, 0.3326, 0.5419], ["Si", 0.6661, 0.6661, 0.5422], ["Si", 0.8337, 0.9997, 0.5422], ["Si", 0.6666, 0.166, 0.5418], ["Si", 0.8337, 0.5003, 0.5417], ["Si", 0.9995, 0.833, 0.5414], ["Si", 0.9977, 0.3314, 0.5419], ["C", 0.1667, 0.5, 0.5282], ["C", 0.3333, 0.8333, 0.5282], ["C", 0.1667, 1.0, 0.5282], ["C", 0.3333, 0.3333, 0.5282], ["C", 0.5, 0.6667, 0.5282], ["C", 0.5, 0.1667, 0.5282], ["C", 0.6667, 0.5, 0.5282], ["C", 0.8333, 0.8333, 0.5282], ["C", 0.6667, 1.0, 0.5282], ["C", 0.8333, 0.3333, 0.5282], ["C", 0.0, 0.6667, 0.5282], ["C", 0.0, 0.1667, 0.5282], ["Si", 0.1667, 0.5, 0.4869], ["Si", 0.3333, 0.8333, 0.4869], ["Si", 0.1667, 1.0, 0.4869], ["Si", 0.3333, 0.3333, 0.4869], ["Si", 0.5, 0.6667, 0.4869], ["Si", 0.5, 0.1667, 0.4869], ["Si", 0.6667, 0.5, 0.4869], ["Si", 0.8333, 0.8333, 0.4869], ["Si", 0.6667, 1.0, 0.4869], ["Si", 0.8333, 0.3333, 0.4869], ["Si", 0.0, 0.6667, 0.4869], ["Si", 0.0, 0.1667, 0.4869], ["C", 0.1667, 0.6667, 0.4732], ["C", 0.3333, 0.0, 0.4732], ["C", 0.1667, 0.1667, 0.4732], ["C", 0.3333, 0.5, 0.4732], ["C", 0.5, 0.8333, 0.4732], ["C", 0.5, 0.3333, 0.4732], ["C", 0.6667, 0.6667, 0.4732], ["C", 0.8333, 0.0, 0.4732], ["C", 0.6667, 0.1667, 0.4732], ["C", 0.8333, 0.5, 0.4732], ["C", 0.0, 0.8333, 0.4732], ["C", 0.0, 0.3333, 0.4732], ["Si", 0.1667, 0.6667, 0.4321], ["Si", 0.3333, 0.0, 0.4321], ["Si", 0.1667, 0.1667, 0.4321], ["Si", 0.3333, 0.5, 0.4321], ["Si", 0.5, 0.8333, 0.4321], ["Si", 0.5, 0.3333, 0.4321], ["Si", 0.6667, 0.6667, 0.4321], ["Si", 0.8333, 0.0, 0.4321], ["Si", 0.6667, 0.1667, 0.4321], ["Si", 0.8333, 0.5, 0.4321], ["Si", 0.0, 0.8333, 0.4321], ["Si", 0.0, 0.3333, 0.4321], ["C", 1.0, 0.5, 0.4185], ["C", 0.1667, 0.8333, 0.4185], ["C", 0.0, 0.0, 0.4185], ["C", 0.1667, 0.3333, 0.4185], ["C", 0.3333, 0.6667, 0.4185], ["C", 0.3333, 0.1667, 0.4185], ["C", 0.5, 0.5, 0.4185], ["C", 0.6667, 0.8333, 0.4185], ["C", 0.5, 1.0, 0.4185], ["C", 0.6667, 0.3333, 0.4185], ["C", 0.8333, 0.6667, 0.4185], ["C", 0.8333, 0.1667, 0.4185], ["Si", 1.0, 0.5, 0.3773], ["Si", 0.1667, 0.8333, 0.3773], ["Si", 0.0, 0.0, 0.3773], ["Si", 0.1667, 0.3333, 0.3773], ["Si", 0.3333, 0.6667, 0.3773], ["Si", 0.3333, 0.1667, 0.3773], ["Si", 0.5, 0.5, 0.3773], ["Si", 0.6667, 0.8333, 0.3773], ["Si", 0.5, 1.0, 0.3773], ["Si", 0.6667, 0.3333, 0.3773], ["Si", 0.8333, 0.6667, 0.3773], ["Si", 0.8333, 0.1667, 0.3773], ["C", 0.1667, 0.6667, 0.3636], ["C", 0.3333, 0.0, 0.3636], ["C", 0.1667, 0.1667, 0.3636], ["C", 0.3333, 0.5, 0.3636], ["C", 0.5, 0.8333, 0.3636], ["C", 0.5, 0.3333, 0.3636], ["C", 0.6667, 0.6667, 0.3636], ["C", 0.8333, 0.0, 0.3636], ["C", 0.6667, 0.1667, 0.3636], ["C", 0.8333, 0.5, 0.3636], ["C", 0.0, 0.8333, 0.3636], ["C", 0.0, 0.3333, 0.3636], ["H", 0.1667, 0.6667, 0.3403], ["H", 0.3333, 0.0, 0.3403], ["H", 0.1667, 0.1667, 0.3403], ["H", 0.3333, 0.5, 0.3403], ["H", 0.5, 0.8333, 0.3403], ["H", 0.5, 0.3333, 0.3403], ["H", 0.6667, 0.6667, 0.3403], ["H", 0.8333, 0.0, 0.3403], ["H", 0.6667, 0.1667, 0.3403], ["H", 0.8333, 0.5, 0.3403], ["H", 0.0, 0.8333, 0.3403], ["H", 0.0, 0.3333, 0.3403], ["Si", 0.0011, 0.5006, 0.0011], ["Si", 0.1691, 0.8359, 0.9993], ["Si", 0.0032, 0.0041, 0.0004], ["Si", 0.1674, 0.3355, 0.0009], ["Si", 0.3328, 0.6678, 0.9987], ["Si", 0.3323, 0.1673, 0.9995], ["Si", 0.5016, 0.5026, 0.0001], ["Si", 0.6716, 0.8375, 0.9971], ["Si", 0.5007, 0.0007, 0.007], ["Si", 0.6666, 0.3376, 1.0], ["Si", 0.8316, 0.6659, 0.0], ["Si", 0.843, 0.1727, 0.9987], ["C", 0.1678, 0.6695, 0.0131], ["C", 0.3346, 0.0022, 0.0143], ["C", 0.17, 0.1701, 0.0142], ["C", 0.3356, 0.5025, 0.0131], ["C", 0.5029, 0.8345, 0.0129], ["C", 0.499, 0.3334, 0.0135], ["C", 0.6674, 0.6705, 0.0134], ["C", 0.8339, 0.003, 0.0129], ["C", 0.6703, 0.1698, 0.0115], ["C", 0.834, 0.5008, 0.014], ["C", 0.0006, 0.833, 0.0129], ["C", 0.0016, 0.3353, 0.0153], ["Si", 0.1664, 0.6669, 0.0544], ["Si", 0.3328, 0.0001, 0.0556], ["Si", 0.1676, 0.1679, 0.0548], ["Si", 0.3336, 0.5001, 0.0544], ["Si", 0.5006, 0.8327, 0.055], ["Si", 0.4992, 0.3336, 0.0546], ["Si", 0.6671, 0.668, 0.0544], ["Si", 0.8334, 0.0004, 0.0541], ["Si", 0.6681, 0.1677, 0.0551], ["Si", 0.8334, 0.5005, 0.0548], ["Si", 0.9995, 0.8322, 0.0543], ["Si", 0.0003, 0.333, 0.0553], ["C", 0.1667, 0.5, 0.0684], ["C", 0.3333, 0.8333, 0.0684], ["C", 0.1667, 1.0, 0.0684], ["C", 0.3333, 0.3333, 0.0684], ["C", 0.5, 0.6667, 0.0684], ["C", 0.5, 0.1667, 0.0684], ["C", 0.6667, 0.5, 0.0684], ["C", 0.8333, 0.8333, 0.0684], ["C", 0.6667, 1.0, 0.0684], ["C", 0.8333, 0.3333, 0.0684], ["C", 0.0, 0.6667, 0.0684], ["C", 0.0, 0.1667, 0.0684], ["Si", 0.1667, 0.5, 0.1096], ["Si", 0.3333, 0.8333, 0.1096], ["Si", 0.1667, 1.0, 0.1096], ["Si", 0.3333, 0.3333, 0.1096], ["Si", 0.5, 0.6667, 0.1096], ["Si", 0.5, 0.1667, 0.1096], ["Si", 0.6667, 0.5, 0.1096], ["Si", 0.8333, 0.8333, 0.1096], ["Si", 0.6667, 1.0, 0.1096], ["Si", 0.8333, 0.3333, 0.1096], ["Si", 0.0, 0.6667, 0.1096], ["Si", 0.0, 0.1667, 0.1096], ["C", 0.1667, 0.6667, 0.1234], ["C", 0.3333, 0.0, 0.1234], ["C", 0.1667, 0.1667, 0.1234], ["C", 0.3333, 0.5, 0.1234], ["C", 0.5, 0.8333, 0.1234], ["C", 0.5, 0.3333, 0.1234], ["C", 0.6667, 0.6667, 0.1234], ["C", 0.8333, 0.0, 0.1234], ["C", 0.6667, 0.1667, 0.1234], ["C", 0.8333, 0.5, 0.1234], ["C", 0.0, 0.8333, 0.1234], ["C", 0.0, 0.3333, 0.1234], ["Si", 0.1667, 0.6667, 0.1644], ["Si", 0.3333, 0.0, 0.1644], ["Si", 0.1667, 0.1667, 0.1644], ["Si", 0.3333, 0.5, 0.1644], ["Si", 0.5, 0.8333, 0.1644], ["Si", 0.5, 0.3333, 0.1644], ["Si", 0.6667, 0.6667, 0.1644], ["Si", 0.8333, 0.0, 0.1644], ["Si", 0.6667, 0.1667, 0.1644], ["Si", 0.8333, 0.5, 0.1644], ["Si", 0.0, 0.8333, 0.1644], ["Si", 0.0, 0.3333, 0.1644], ["C", 1.0, 0.5, 0.178], ["C", 0.1667, 0.8333, 0.178], ["C", 0.0, 0.0, 0.178], ["C", 0.1667, 0.3333, 0.178], ["C", 0.3333, 0.6667, 0.178], ["C", 0.3333, 0.1667, 0.178], ["C", 0.5, 0.5, 0.178], ["C", 0.6667, 0.8333, 0.178], ["C", 0.5, 1.0, 0.178], ["C", 0.6667, 0.3333, 0.178], ["C", 0.8333, 0.6667, 0.178], ["C", 0.8333, 0.1667, 0.178], ["Si", 1.0, 0.5, 0.2192], ["Si", 0.1667, 0.8333, 0.2192], ["Si", 0.0, 0.0, 0.2192], ["Si", 0.1667, 0.3333, 0.2192], ["Si", 0.3333, 0.6667, 0.2192], ["Si", 0.3333, 0.1667, 0.2192], ["Si", 0.5, 0.5, 0.2192], ["Si", 0.6667, 0.8333, 0.2192], ["Si", 0.5, 1.0, 0.2192], ["Si", 0.6667, 0.3333, 0.2192], ["Si", 0.8333, 0.6667, 0.2192], ["Si", 0.8333, 0.1667, 0.2192], ["C", 0.1667, 0.6667, 0.233], ["C", 0.3333, 0.0, 0.233], ["C", 0.1667, 0.1667, 0.233], ["C", 0.3333, 0.5, 0.233], ["C", 0.5, 0.8333, 0.233], ["C", 0.5, 0.3333, 0.233], ["C", 0.6667, 0.6667, 0.233], ["C", 0.8333, 0.0, 0.233], ["C", 0.6667, 0.1667, 0.233], ["C", 0.8333, 0.5, 0.233], ["C", 0.0, 0.8333, 0.233], ["C", 0.0, 0.3333, 0.233], ["H", 0.1667, 0.6667, 0.2563], ["H", 0.3333, 0.0, 0.2563], ["H", 0.1667, 0.1667, 0.2563], ["H", 0.3333, 0.5, 0.2563], ["H", 0.5, 0.8333, 0.2563], ["H", 0.5, 0.3333, 0.2563], ["H", 0.6667, 0.6667, 0.2563], ["H", 0.8333, 0.0, 0.2563], ["H", 0.6667, 0.1667, 0.2563], ["H", 0.8333, 0.5, 0.2563], ["H", 0.0, 0.8333, 0.2563], ["H", 0.0, 0.3333, 0.2563], ["O", 0.3433, 0.6784, 0.9643], ["O", 0.1322, 0.9762, 0.9188], ["Si", 0.1601, 0.4939, 0.6445], ["O", 0.6232, 0.7063, 0.8968], ["Si", 0.0384, 0.4105, 0.7048], ["O", 0.3259, 0.5837, 0.8982], ["O", 0.6633, 0.3543, 0.9644], ["O", 0.2857, 0.7508, 0.7656], ["O", 0.7814, 0.5953, 0.7047], ["O", 0.3779, 0.2642, 0.8504], ["O", 0.114, 0.2079, 0.8355], ["Si", 0.5483, 0.827, 0.7059], ["O", 0.6829, 0.9364, 0.8397], ["O", 0.4923, 0.8877, 0.8921], ["Si", 0.4099, 0.1299, 0.8488], ["O", 0.0347, 0.2505, 0.7118], ["O", 0.5882, 0.706, 0.6992], ["Si", 0.2809, 0.317, 0.8312], ["O", 0.49, 0.4805, 0.632], ["Si", 0.2803, 0.6433, 0.7411], ["O", 0.0129, 0.0137, 0.9664], ["O", 0.0069, 0.6916, 0.6744], ["Er", 0.196, 0.768, 0.8036], ["O", 0.1144, 0.5228, 0.7315], ["O", 0.2021, 0.9855, 0.768], ["O", 0.3508, 0.1958, 0.6345], ["Si", 0.9991, 0.8144, 0.6491], ["O", 0.3898, 0.3234, 0.7454], ["O", 0.6142, 0.9909, 0.7883], ["Si", 0.664, 0.8943, 0.8056], ["O", 0.5683, 0.3814, 0.6774], ["Er", 0.4164, 0.1639, 0.7716], ["Si", 0.443, 0.0075, 0.8912], ["Er", 0.9116, 0.0625, 0.8556], ["O", 0.0172, 0.7976, 0.7316], ["O", 0.0009, 0.4835, 0.9659], ["O", 0.402, 0.0777, 0.8162], ["Si", 0.8657, 0.7054, 0.8382], ["O", 0.5208, 0.5017, 0.9642], ["Si", 0.3016, 0.3791, 0.7651], ["O", 0.8816, 0.3716, 0.6955], ["Si", 0.2534, 0.0042, 0.9423], ["O", 0.3738, 0.7406, 0.7133], ["O", 0.8943, 0.0585, 0.899], ["Si", 0.6958, 0.7007, 0.7868], ["O", 0.5648, 0.7114, 0.808], ["O", 0.7903, 0.6535, 0.8069], ["O", 0.8694, 0.2021, 0.9631], ["Er", 0.7974, 0.4641, 0.6666], ["O", 0.0131, 0.4939, 0.632], ["O", 0.1348, 0.6682, 0.9044], ["O", 0.1557, 0.4817, 0.6787], ["Si", 0.6616, 0.4947, 0.9508], ["Si", 0.6651, 0.0621, 0.7552], ["Er", 0.4961, 0.7232, 0.8581], ["O", 0.314, 0.3328, 0.6776], ["O", 0.2053, 0.0617, 0.711], ["Si", 0.9347, 0.7371, 0.7013], ["O", 0.0919, 0.4696, 0.8643], ["O", 0.1525, 0.3431, 0.9656], ["O", 0.5105, 0.9903, 0.6312], ["Si", 0.6437, 0.979, 0.646], ["O", 0.9897, 0.0233, 0.7422], ["O", 0.6546, 0.8433, 0.6318], ["Si", 0.437, 0.3461, 0.6554], ["O", 0.0498, 0.3888, 0.9175], ["Si", 0.0165, 0.3517, 0.951], ["O", 0.0135, 0.9774, 0.633], ["Si", 0.195, 0.5408, 0.8361], ["O", 0.7377, 0.5881, 0.861], ["O", 0.878, 0.7361, 0.9072], ["O", 0.853, 0.6809, 0.632], ["O", 0.7904, 0.8826, 0.7876], ["Er", 0.1202, 0.136, 0.679], ["O", 0.6725, 0.8408, 0.9615], ["O", 0.6513, 0.4871, 0.9161], ["O", 0.318, 0.4844, 0.8395], ["Er", 0.4787, 0.7399, 0.9282], ["O", 0.3023, 0.6351, 0.6315], ["Er", 0.0812, 0.808, 0.8844], ["O", 0.8433, 0.1625, 0.7558], ["O", 0.0192, 0.7086, 0.8392], ["O", 0.3481, 0.5406, 0.7532], ["O", 0.8049, 0.6405, 0.9643], ["O", 0.9133, 0.8642, 0.8514], ["Si", 0.7205, 0.6274, 0.8943], ["O", 0.1185, 0.5359, 0.8066], ["O", 0.3454, 0.341, 0.7976], ["O", 0.3077, 0.7191, 0.8404], ["Si", 0.9923, 0.1748, 0.7451], ["O", 0.5429, 0.1552, 0.8717], ["O", 0.954, 0.8754, 0.6802], ["Si", 0.1119, 0.9712, 0.7387], ["O", 0.6808, 0.3354, 0.6305], ["O", 0.6074, 0.9506, 0.6798], ["Er", 0.5557, 0.5123, 0.7161], ["O", 0.6412, 0.6082, 0.7588], ["O", 0.7947, 0.1246, 0.6339], ["Er", 0.8885, 0.9218, 0.9297], ["O", 0.1459, 0.8368, 0.6318], ["O", 0.3964, 0.02, 0.9245], ["O", 0.3245, 0.1466, 0.9641], ["O", 0.1931, 0.8628, 0.9644], ["O", 0.5827, 0.1503, 0.7507], ["O", 0.1263, 0.2827, 0.7655], ["Si", 0.1529, 0.5312, 0.897], ["O", 0.6288, 0.9279, 0.7341], ["O", 0.1523, 0.3451, 0.6315], ["O", 0.3006, 0.9776, 0.8692]]}, "definitions": "The barrier for holes is the channel's valence edge less the insulator's, and that for electrons is the insulator's conduction edge less the channel's. By our own rule, the glass's valence edge passes over one filled level for every 20 anions, which in oxides usually puts it 0.2 to 0.7 eV under the highest, and with nitrogen can put it further. Its conduction edge passes over up to as many empty levels that are spread over fewer than ten atoms.", "run_times": ["r²SCAN and HSE06 on the channel's crystal in our DFT code (8 atoms): 8 s on 16 vCPUs (Intel Xeon).", "melt, quench and vibrations of the glass with PET-MAD, 6 runs (114 atoms): 875 to 1,836 s each on 4 vCPUs (AMD EPYC, Intel Xeon).", "r²SCAN relaxation of the glass in our DFT code, 6 runs (114 atoms): 257 to 778 s each on 16 vCPUs (AMD EPYC, Intel Xeon).", "levels of the glass in our DFT code, once with HSE06 and twice with dielectric-dependent PBE0, 6 runs (114 atoms): 274 to 565 s each on 16 vCPUs (AMD EPYC).", "melt and quench of the insulator on the channel with PET-MAD, 10 runs (277 atoms): 993 to 1,587 s each on 16 vCPUs (AMD EPYC).", "r²SCAN relaxation of the stack in our DFT code, 10 runs (373 atoms): 217 to 837 s each on 16 vCPUs (AMD EPYC, Intel Xeon)."]}